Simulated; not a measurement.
{"formula": "RuIrTe4", "space_group": "P2/m", "property": "electric field gradients and quadrupole couplings", "method": {"name": "r²SCAN", "program": "dft", "known_error": "These runs use's own PAW data, which differ from the ground state's."}, "notes": ["The gradients are for atoms at rest. Vzz is the tensor's principal value of largest size. A coupling is the size of eQVzz/h, for the isotope's tabulated quadrupole moment Q (Stone, IAEA, INDC(NDS)-0833, 2021). A site's number counts its element's sites in the structure's order.", "Spin–orbit coupling is left out, which can move the gradients at and beside Ir and Te. In our tests it moved some heavy elements' by next to nothing, and Bi's in Bi₂Se₃ by over half."], "caution": "Some of these results are doubtful; see the notes after them.", "structure": {"cell": {"a": 5.428, "b": 4.076, "c": 6.445, "beta": 90.16}, "sites": [["Ru", "1a", 0, 0, 0], ["Ir", "1h", 0.5, 0.5, 0.5], ["Te", "2m", 0.2223, 0, 0.3651], ["Te", "2n", 0.274, 0.5, 0.8682]], "relaxed_in": "r²SCAN", "starting_structure": "a guess, made by putting other elements into another crystal's structure, and relaxing or resizing it with learned potentials"}, "values": {"sites": {"Ru": {"Vzz_1e21_V_per_m2": -4.95, "asymmetry": 0.83, "isotope": "101Ru", "quadrupole_coupling_size_MHz": 55.1, "highest_NQR_line_MHz": 15.0}, "Ir": {"Vzz_1e21_V_per_m2": -9.94, "asymmetry": 0.62, "Vzz_axis": "along b", "isotope": "191Ir", "quadrupole_coupling_size_MHz": 196, "highest_NQR_line_MHz": 104}, "Te1": {"Vzz_1e21_V_per_m2": 22.8, "asymmetry": 0.1}, "Te2": {"Vzz_1e21_V_per_m2": -26.4, "asymmetry": 0.87}}}, "ground_state": {"method": "r²SCAN", "program": "dft", "energy_above_hull_meV_per_atom": 58, "magnetic_order": "none"}, "notes_on_the_results": {"notes": ["By Löwdin's projections in the DFT code, Ir's d orbitals hold 8.17 electrons, and dxy + dx²−y² − (dxz + dyz)/2 − dz² is −0.04, with z along the axis of Vzz. These counts move charge from anions to cations, so they compare only between sites with like neighbours, and to about 0.03 electron. A positive imbalance makes Vzz more positive, but uneven p orbitals, which aren't counted, often outweigh it.", "The gradient at Ir is less sure than the known error says.", "At Ru, Te1 and Te2, a coarser mesh of k-points may change the gradient by up to a quarter, or by 0.04 × 10²¹ V/m² where it is small.", "Where the asymmetry is near 1, Vzz's sign and axis say little."]}, "run_times": {"this_property": ["r²SCAN single point with electric field gradients (6 atoms, 2,772 k-points): 46 s on 16 vCPUs (Intel Xeon).", "r²SCAN single point with electric field gradients on a coarser k-mesh as a check (6 atoms, 1,232 k-points): 59 s on 4 vCPUs (Intel Xeon).", "r²SCAN single point (6 atoms, 576 k-points): 31 s on 4 vCPUs (AMD EPYC).", "Together these used 18 vCPU-minutes."]}}